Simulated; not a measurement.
{"formula": "ScTi2AlN", "space_group": "P4/mmm", "property": "Bader charges", "method": {"name": "r²SCAN, with Bader's analysis of the density", "program": "our DFT code", "known_error": "In our tests on over 100 crystals, our DFT code's and VASP's mean charges of an element differed by 0.01 e in the median, and by about 0.3 e at most, in perchlorates, where our DFT code's match a calculation with all the electrons."}, "notes": ["A Bader charge is not an oxidation state: in a salt it's usually smaller, and in an alloy it also counts how the atoms share the space.", "Our own script averages the atoms' charges, and gives any maximum of the density on a bond between two like atoms of a non-metal or metalloid to those atoms.", "Electrons between the atoms, as in an electride, count as an atom's unless the density has a maximum there."], "structure": {"cell": {"a": 4.135, "c": 4.347}, "sites": [["Sc", "1a", 0, 0, 0], ["Ti", "2e", 0, 0.5, 0.5], ["Al", "1c", 0.5, 0.5, 0], ["N", "1b", 0, 0, 0.5]], "relaxed_in": "r²SCAN", "starting_structure": "a calculated one from the Alexandria database"}, "values": {"mean_charges_e": {"Sc": 1.43, "Ti": 1.12, "Al": -1.61, "N": -2.06}, "mean_basin_volumes_Å3": {"Sc": 10.8, "Ti": 12.3, "Al": 26.6, "N": 12.4}}, "ground_state": {"method": "r²SCAN", "program": "our DFT code", "energy_above_hull_meV_per_atom": 72, "magnetic_order": "none"}, "run_times": {"this_property": ["Our DFT code, r²SCAN single point with Bader charges (5 atoms, 1,134 k-points): 12 s on 4 vCPUs (AMD EPYC)."]}}